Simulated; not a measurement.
{"material": "amorphous Zr₀.₈Be₀.₂O₁.₈ on GaN", "family": "amorphous insulators on GaN and silicon carbide", "design": {"channel": "GaN", "host": "Zr", "guest": "Be", "share": 0.2, "nitrogen": 0}, "what": "one cell of amorphous Zr₀.₈Be₀.₂O₁.₈", "formula": "Be7Zr28O63", "method": "Quenched from the melt with the learned potential PET-MAD, which also gave the vibrations, and relaxed with its cell in r²SCAN (our DFT code). The gap with vibrations is from one snapshot, so its difference from the gap at rest is noisy. A gap is at Γ. It passes over one filled level for every 20 anions, and up to as many empty ones that are spread over fewer than ten atoms. The optical permittivity is from r²SCAN in VASP.", "check_against_measurements": {"summary": "Barriers for holes were compared with 18 photoemission values from three groups, mostly of simple oxides on GaN. A change of insulator within one group's values was 0.63 eV off, against 1.03 eV for predicting no change, but among the metal oxides alone it was hardly better than predicting no change. Barriers for electrons failed the same check (1.6 eV off, no better than no change), and oxynitrides, the interface's own dipole and the other properties are unchecked.", "properties": {"barrier for holes": {"bar": "missed, with an error in a change of 0.63 eV, where 0.5 was allowed and predicting no change gives 1.03", "least_change_taken_as_resolved": "0.65 eV"}}, "failed": {"barrier for electrons": "an error in a change of 1.63 eV, against a bar of 0.50 and 1.60 for predicting no change"}}, "known_limit": "Against 12 measured cases on GaN and SiC, ten of this method's conduction edges were within about 0.8 eV, as often high as low. MgO's was about 3 eV too low, and that of an oxide of Al and Ti 1.5 eV too high. So a change in the barrier for electrons between insulators was no better than predicting none.", "caveats": ["By our own rule, a cell is partly crystallised if its cations' strongest Bragg peak is over half a perfect crystal's. Glassy ones have 0.15 to 0.4 of it, and some lie between.", "The hybrid's gaps of these glasses can miss those of real films by about 2 eV either way. Silica's is 9.9 eV against a measured 8.9 (Afanas'ev and Stesmans, 2000), and MgO's barriers on GaN are 2.3 eV for holes and 0.1 for electrons, against a measured 1.2 and 2.8 (Supardan and colleagues, 2019)."], "quench_ps": 14.4, "partly_crystallised": false, "density_g_cm3": 5.107, "optical_permittivity_zz": 4.37, "gap_ev": {"r2scan": 4.193, "hse06": 5.276, "dielectric_dependent_pbe0": 5.843, "dielectric_dependent_pbe0_with_vibrations": 5.706}, "cations": {"Be": {"anions_around": 3.571, "median_bond_angstrom": 1.603}, "Zr": {"anions_around": 6.821, "median_bond_angstrom": 2.144}}, "largest_force_left_ev_angstrom": 0.033, "structure_from_learned_potential": {"lattice_angstrom": [[10.617, 0.0, 0.0], [0.0, 10.617, 0.0], [0.0, 0.0, 10.617]], "sites_fractional": [["O", 0.1624, 0.9794, 0.4983], ["Zr", 0.9638, 0.9381, 0.1876], ["Be", 0.6574, 0.6526, 0.519], ["O", 0.0993, 0.0218, 0.7303], ["Zr", 0.816, 0.5356, 0.3598], ["Zr", 0.1891, 0.8583, 0.6368], ["O", 0.8551, 0.0301, 0.909], ["O", 0.6298, 0.1923, 0.7406], ["Zr", 0.295, 0.049, 0.3746], ["O", 0.7847, 0.9394, 0.3016], ["O", 0.6541, 0.2322, 0.9879], ["O", 0.3209, 0.9301, 0.9904], ["O", 0.9832, 0.795, 0.6184], ["O", 0.5889, 0.0656, 0.2931], ["Zr", 0.2096, 0.7727, 0.9846], ["Zr", 0.5961, 0.8764, 0.3344], ["O", 0.0586, 0.9942, 0.0204], ["O", 0.8579, 0.1138, 0.1511], ["O", 0.4299, 0.2737, 0.4301], ["Be", 0.213, 0.3158, 0.829], ["O", 0.5988, 0.7666, 0.1789], ["Zr", 0.6726, 0.0514, 0.8663], ["O", 0.6395, 0.6873, 0.6648], ["O", 0.1852, 0.215, 0.4455], ["O", 0.8598, 0.5083, 0.6981], ["O", 0.0962, 0.2092, 0.1485], ["O", 0.3969, 0.8812, 0.3453], ["O", 0.6767, 0.5239, 0.2199], ["O", 0.7742, 0.7151, 0.4391], ["Zr", 0.4944, 0.3303, 0.8575], ["O", 0.3583, 0.1421, 0.2071], ["Zr", 0.736, 0.384, 0.0903], ["O", 0.6415, 0.4338, 0.7747], ["Zr", 0.0549, 0.3692, 0.2238], ["O", 0.5452, 0.7339, 0.4618], ["O", 0.4952, 0.9737, 0.7955], ["O", 0.1654, 0.4925, 0.6432], ["Zr", 0.0157, 0.5977, 0.6422], ["Be", 0.693, 0.7896, 0.0644], ["O", 0.7248, 0.8969, 0.7636], ["O", 0.8819, 0.2556, 0.8264], ["Zr", 0.7734, 0.1549, 0.3295], ["Zr", 0.2657, 0.3699, 0.5365], ["O", 0.8409, 0.8056, 0.0832], ["Zr", 0.7197, 0.606, 0.8172], ["Zr", 0.0406, 0.1399, 0.5596], ["O", 0.9373, 0.2928, 0.5678], ["Zr", 0.5117, 0.6111, 0.0914], ["O", 0.3426, 0.6376, 0.0069], ["O", 0.5777, 0.9889, 0.0235], ["Zr", 0.5345, 0.4172, 0.3626], ["Zr", 0.5545, 0.8622, 0.6509], ["O", 0.7974, 0.5335, 0.9851], ["O", 0.3673, 0.7923, 0.6295], ["O", 0.6271, 0.2867, 0.2301], ["O", 0.958, 0.5644, 0.2143], ["Zr", 0.5222, 0.1798, 0.5742], ["Zr", 0.2281, 0.0886, 0.0743], ["O", 0.4198, 0.31, 0.6747], ["Zr", 0.9586, 0.1783, 0.9892], ["O", 0.6886, 0.2358, 0.4933], ["O", 0.0801, 0.7641, 0.1258], ["Zr", 0.5331, 0.1473, 0.128], ["O", 0.8921, 0.0151, 0.6289], ["Be", 0.1559, 0.1384, 0.7829], ["O", 0.4198, 0.0319, 0.5416], ["Zr", 0.7925, 0.322, 0.6826], ["Be", 0.2374, 0.5072, 0.9874], ["O", 0.6664, 0.5021, 0.4773], ["Be", 0.4406, 0.9973, 0.9322], ["Zr", 0.3603, 0.6997, 0.4457], ["Zr", 0.8621, 0.8936, 0.48], ["O", 0.5543, 0.4504, 0.0035], ["O", 0.4139, 0.1577, 0.9587], ["O", 0.1334, 0.8032, 0.8149], ["O", 0.6255, 0.7087, 0.9555], ["Zr", 0.09, 0.6693, 0.3242], ["O", 0.1114, 0.5926, 0.9445], ["O", 0.1971, 0.4574, 0.124], ["Zr", 0.9274, 0.9012, 0.7859], ["O", 0.8614, 0.3465, 0.304], ["O", 0.6652, 0.9437, 0.5171], ["O", 0.9772, 0.5684, 0.4606], ["O", 0.8927, 0.7117, 0.8409], ["Be", 0.2762, 0.506, 0.2423], ["O", 0.1795, 0.453, 0.3559], ["O", 0.2718, 0.6622, 0.2755], ["O", 0.427, 0.4924, 0.2283], ["O", 0.9249, 0.352, 0.0643], ["O", 0.1511, 0.2006, 0.9134], ["O", 0.1675, 0.9913, 0.2374], ["O", 0.9351, 0.0798, 0.4035], ["Zr", 0.946, 0.6445, 0.0242], ["O", 0.182, 0.2502, 0.6952], ["O", 0.3075, 0.4051, 0.8901], ["O", 0.3979, 0.514, 0.4796], ["O", 0.1751, 0.7124, 0.5039], ["O", 0.9944, 0.8284, 0.3481]]}, "structure_after_r2scan": {"lattice_angstrom": [[10.37, -0.271, 0.338], [-0.271, 10.635, -0.236], [0.338, -0.236, 10.711]], "sites_fractional": [["O", 0.0926, 0.9759, 0.4937], ["Zr", 0.9618, 0.9267, 0.178], ["Be", 0.6503, 0.6444, 0.506], ["O", 0.094, 0.0371, 0.7348], ["Zr", 0.8319, 0.552, 0.344], ["Zr", 0.199, 0.8967, 0.6218], ["O", 0.8475, 0.0116, 0.926], ["O", 0.6422, 0.2142, 0.7293], ["Zr", 0.2623, 0.0682, 0.3756], ["O", 0.788, 0.9367, 0.3202], ["O", 0.6935, 0.2192, 0.9736], ["O", 0.322, 0.9423, 0.9604], ["O", 0.9711, 0.7993, 0.6265], ["O", 0.6066, 0.0533, 0.2528], ["Zr", 0.2203, 0.7752, 0.9542], ["Zr", 0.5723, 0.885, 0.3398], ["O", 0.0599, 0.993, 0.0081], ["O", 0.8752, 0.1047, 0.1625], ["O", 0.3963, 0.2279, 0.4413], ["Be", 0.1978, 0.3347, 0.8458], ["O", 0.5881, 0.7532, 0.1966], ["Zr", 0.7005, 0.0595, 0.8281], ["O", 0.6154, 0.66, 0.6536], ["O", 0.1447, 0.2072, 0.4781], ["O", 0.862, 0.5466, 0.6838], ["O", 0.1039, 0.2224, 0.1429], ["O", 0.3869, 0.9252, 0.3522], ["O", 0.7511, 0.5516, 0.1712], ["O", 0.7829, 0.717, 0.4543], ["Zr", 0.482, 0.3397, 0.8507], ["O", 0.3646, 0.1385, 0.1988], ["Zr", 0.7328, 0.3873, 0.0701], ["O", 0.6237, 0.4568, 0.7773], ["Zr", 0.0654, 0.3787, 0.2334], ["O", 0.5306, 0.7307, 0.4641], ["O", 0.5037, 0.0071, 0.7569], ["O", 0.1956, 0.5287, 0.6103], ["Zr", 0.0283, 0.6172, 0.6052], ["Be", 0.7058, 0.7464, 0.0969], ["O", 0.7024, 0.8498, 0.7788], ["O", 0.9008, 0.2233, 0.8133], ["Zr", 0.7724, 0.1547, 0.3281], ["Zr", 0.2595, 0.3475, 0.5494], ["O", 0.8524, 0.7776, 0.1053], ["Zr", 0.7211, 0.6434, 0.8062], ["Zr", 0.9894, 0.1609, 0.6051], ["O", 0.9014, 0.3184, 0.5892], ["Zr", 0.4927, 0.5983, 0.1087], ["O", 0.3533, 0.6514, 0.0007], ["O", 0.5745, 0.9987, 0.9785], ["Zr", 0.5354, 0.3676, 0.3793], ["Zr", 0.5516, 0.8385, 0.6517], ["O", 0.8175, 0.4908, 0.9147], ["O", 0.361, 0.7796, 0.6525], ["O", 0.6433, 0.2863, 0.2177], ["O", 0.9963, 0.5677, 0.2027], ["Zr", 0.5051, 0.1415, 0.5905], ["Zr", 0.2324, 0.097, 0.0661], ["O", 0.4023, 0.2812, 0.6843], ["Zr", 0.9562, 0.173, 0.9956], ["O", 0.6392, 0.2294, 0.4641], ["O", 0.1142, 0.7745, 0.1158], ["Zr", 0.5455, 0.1399, 0.1078], ["O", 0.856, 0.0087, 0.6681], ["Be", 0.1556, 0.1573, 0.7813], ["O", 0.3294, 0.0345, 0.5743], ["Zr", 0.798, 0.3615, 0.7415], ["Be", 0.2452, 0.5227, 0.9961], ["O", 0.6639, 0.504, 0.4387], ["Be", 0.447, 0.0187, 0.9026], ["Zr", 0.3481, 0.646, 0.501], ["Zr", 0.8901, 0.9013, 0.4798], ["O", 0.5477, 0.4328, 0.016], ["O", 0.418, 0.1714, 0.9525], ["O", 0.1371, 0.8105, 0.7942], ["O", 0.6411, 0.6743, 0.9839], ["Zr", 0.1274, 0.6915, 0.2928], ["O", 0.1177, 0.5845, 0.9436], ["O", 0.2259, 0.4807, 0.1373], ["Zr", 0.9453, 0.8943, 0.804], ["O", 0.8777, 0.3557, 0.3174], ["O", 0.6071, 0.969, 0.5233], ["O", 0.0074, 0.5742, 0.4269], ["O", 0.9, 0.7219, 0.8719], ["Be", 0.3033, 0.4851, 0.2631], ["O", 0.208, 0.4098, 0.3589], ["O", 0.316, 0.6421, 0.3066], ["O", 0.4557, 0.4637, 0.2444], ["O", 0.9301, 0.3574, 0.0612], ["O", 0.1576, 0.2074, 0.9162], ["O", 0.1498, 0.0076, 0.2313], ["O", 0.8933, 0.0996, 0.4503], ["Zr", 0.9398, 0.6095, 0.0202], ["O", 0.1504, 0.285, 0.7136], ["O", 0.3061, 0.4212, 0.8914], ["O", 0.4165, 0.4721, 0.5029], ["O", 0.1795, 0.7411, 0.4917], ["O", 0.9974, 0.8202, 0.3314]]}, "run_times": ["r²SCAN and HSE06 on the channel's crystal in our DFT code (4 atoms): 11 s on 16 vCPUs (Intel Xeon).", "melt, quench and vibrations of the glass with PET-MAD, 6 runs (98 atoms): 1,507 to 1,770 s each on 4 vCPUs (AMD EPYC).", "r²SCAN relaxation of the glass in our DFT code, 6 runs (98 atoms): 100 to 441 s each on 16 vCPUs (AMD EPYC, Intel Xeon).", "levels of the glass in our DFT code, once with HSE06 and twice with dielectric-dependent PBE0, 6 runs (98 atoms): 173 to 365 s each on 16 vCPUs (AMD EPYC, Intel Xeon).", "melt and quench of the insulator on the channel with PET-MAD, 10 runs (289 atoms): 825 to 2,373 s each on 16 vCPUs (AMD EPYC, Intel Xeon).", "r²SCAN relaxation of the stack in our DFT code, 10 runs (379 atoms): 349 to 1,138 s each on 16 vCPUs (AMD EPYC, Intel Xeon)."]}